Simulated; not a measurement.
{"formula": "Ba2SiO4", "space_group": "Pnma", "property": "point defect", "of": {"defect": "interstitial H"}, "method": {"name": "DD-RSH-CAM supercell at one k-point, with the atoms relaxed from where r²SCAN left them after a search in PBEsol, and corrected for its size, with r²SCAN's changes of energy in a larger supercell of 112 atoms", "program": "VASP 6.6.1, with our DFT code for the band gap and the permittivities, and pydefect 0.10.1 for the correction", "known_error": "Hydrogen's levels were 0.13 eV from measured ones on average in eight semiconductors, though in wide gaps it came out deep where a shallow state is also seen; those tests had no larger supercell and no relaxation in the hybrid."}, "notes": ["Charges from +1 to −1 were calculated, in a supercell of 56 atoms whose images lie 9.5 Å apart. There, at one mean-value k-point, away from Γ, VASP relaxed 28 defect structures with PBEsol, and then, with r²SCAN, the best at each charge that the defect held. A relaxation stops, often at its first step in the second functional, once it is predicted to gain under 4 meV more in the first or 8 meV in the second, and that gain is counted. One that runs out of steps may have up to 50 meV left. The size correction (after Kumagai and Oba) uses a static permittivity of 12.5 to 18.2 by axis.", "Only its likeliest places were calculated, so a lower one may have been missed. Only the nearest neighbours are listed, so longer bonds may be left out.", "In our tests on nine oxides of Zn, Cd or main-group metals, DD-RSH-CAM's gap was always wider than the measured one, by 0.7 eV on average. So this gap may be too wide, and levels may lie nearer one edge or both than is given.", "The remaining notes are on the crystal's structure and ground state.", "The gap in r²SCAN is typically 20 to 30% too narrow, by our tests."], "structure": {"cell": {"a": 7.521, "b": 5.802, "c": 10.257}, "sites": [["Ba", "4c", 0.0086, 0.25, 0.1943], ["Ba", "4c", 0.3389, 0.25, 0.9155], ["Si", "4c", 0.272, 0.25, 0.5794], ["O", "4c", 0.1941, 0.25, 0.4291], ["O", "4c", 0.4885, 0.25, 0.584], ["O", "8d", 0.1929, 0.0189, 0.6498]], "relaxed_in": "r²SCAN", "starting_structure": "a calculated one from the Materials Project"}, "values": {"host_band_gap_eV": 8.21, "stable_charges": [1, -1], "transition_levels": [{"charges": "+1/-1", "above_valence_band_eV": 5.6, "below_conduction_band_eV": 2.61}]}, "ground_state": {"method": "r²SCAN", "program": "our DFT code", "energy_above_hull_meV_per_atom": 0, "magnetic_order": "none"}, "notes_on_the_results": {"notes": ["VASP then relaxed the perfect cell and three of the defect's structures in DD-RSH-CAM, on the same lattice. The perfect cell's atoms moved by up to 0.06 Å, which gained 0.24 eV, and the defect's structures were given the same moves beforehand. The valence-band top is the perfect cell's highest level, moved by r²SCAN's step from its k-point to the true top. The gap of 8.21 eV is DD-RSH-CAM's by our DFT code on r²SCAN's structure, plus the 0.03 eV by which relaxing widened it at the cell's k-point. DD-RSH-CAM's share of exact exchange falls from 100% at short range to 30% at long range, which is the inverse of the crystal's electronic permittivity, and is half way between at 0.3 Å.", "With r²SCAN, VASP also relaxed the states that are stable or nearly so in a larger supercell, of 112 atoms whose images lie 12.7 Å apart, and corrected them likewise. That changed their energies by −0.05 eV at +1, −0.01 eV at 0 and −0.04 eV at −1. DD-RSH-CAM wasn't run in that cell, and its energies at those charges are given the same changes.", "As the Fermi level rises through the gap, the defect's charge goes from +1 to −1. (+1/−1) lies 5.60 eV above the valence-band top and 2.61 eV below the conduction-band bottom. It takes more than one electron at once (negative U), and there the charge 0 lies 1.40 eV higher.", "Counting from the valence-band top, the study from r²SCAN's energies, in HSE06's gap of 6.4 eV, has (+1/−1) at 4.24 eV. That puts (+1/−1) 2.18 eV below HSE06's conduction-band bottom.", "At a charge of +1, it has 1 O at 1.02 Å. At a charge of −1, it has 6 O at 2.39 to 2.89 Å, 2 Si at 2.49 to 2.58 Å and 3 Ba at 2.52 to 2.58 Å, and one O atom has moved 0.8 Å away from it.", "The defect's own relaxation in DD-RSH-CAM gained 0.09 eV at +1, 0.04 eV at 0 and 0.22 eV at −1.", "From H₂ gas at 1000 K and 1 bar, whatever else that would form, H⁺ costs −3.56 eV with the Fermi level at the valence-band top."]}, "run_times": {"this_property": ["Our DFT code, r²SCAN DFPT permittivity and Born charges with their ground state (28 atoms, 24 k-points, further k-points of its own for the field's response): 16 s on 16 vCPUs (AMD EPYC).", "Our DFT code, RPA@r²SCAN dielectric matrix at one q-point with its ground state (28 atoms, 2 k-points, 1,867 empty bands, 150 eV screening cutoff): 66 s on 16 vCPUs (AMD EPYC).", "Our DFT code, DD-RSH-CAM single point (28 atoms, 18 k-points): 56 s on 16 vCPUs (AMD EPYC 9R45).", "Our DFT code, DD-RSH-CAM's screened stand-in single point with band energies (28 atoms, 18 k-points, bands at 7 k-points): 2.6 min on 16 vCPUs (AMD EPYC).", "Our DFT code, r²SCAN single point (28 atoms, 24 k-points): 45 s on 4 vCPUs (AMD EPYC 7571).", "Our DFT code, HSE06 single point with band energies (28 atoms, 18 k-points, bands at 7 k-points): 2.0 min on 16 vCPUs (AMD EPYC 9R45).", "Our DFT code, r²SCAN single point with band energies (28 atoms, 54 k-points, bands at 4 k-points): 20 s on 4 vCPUs (Intel Xeon 6975P-C).", "Our DFT code, r²SCAN DFPT Γ-point phonons, permittivity and Born charges with their ground state (28 atoms, 24 k-points, further k-points of its own for the field's response): 4.1 min on 4 vCPUs (Intel Xeon 6975P-C).", "pydefect, finite-size charge corrections, 30 runs: 2 to 3 s each on 4 vCPUs, summing to 68 s.", "Its runs, timed or not, include those on the perfect crystal, and the semilocal search for the defect's structures."]}}